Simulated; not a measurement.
{"formula": "Sc4GaBiN", "space_group": "Cmcm", "property": "plasma frequency and Fermi velocity", "method": {"name": "r²SCAN", "program": "The DFT code and BoltzTraP2 26.3.1", "known_error": "In our tests on 28 metals, its plasma frequencies missed the measured ones by 13% in the median and were mostly too high, most of all in the magnets Fe and FeSn, at 1.7 and 2.6 times the measured."}, "notes": ["BoltzTraP2 interpolated the bands from 360 irreducible k-points. The sums over the Fermi surface are at 300 K, without spin–orbit coupling. The plasma frequency is Drude's, unscreened. All electrons are taken to have one mean free path λ, which isn't calculated. Correlations that make electrons heavier are left out.", "These are the figures of the magnetic order that is given, and can change much with that order."], "caution": "The crystal's structure or ground state is in some doubt; see the notes after the results.", "structure": {"cell": {"a": 6.133, "b": 14.78, "c": 6.146}, "sites": [["Sc", "4c", 0, 0.088, 0.25], ["Sc", "4c", 0, 0.4004, 0.25], ["Sc", "8d", 0.25, 0.25, 0], ["Ga", "4c", 0, 0.8876, 0.25], ["Bi", "4c", 0, 0.6009, 0.25], ["N", "4c", 0, 0.2455, 0.25]], "relaxed_in": "r²SCAN", "starting_structure": "a calculated one from the Alexandria database"}, "values": {"plasma_frequency_eV": 1.63, "rms_fermi_velocity_1e5_m_per_s": 1.96, "resistivity_times_mean_free_path_1e-16_ohm_m2": 38.5, "lowest_plasma_frequency_eV": 1.55, "highest_plasma_frequency_eV": 1.74, "resistivity_times_mean_free_path_along_best_axis_1e-16_ohm_m2": 33.1, "resistivity_times_mean_free_path_along_worst_axis_1e-16_ohm_m2": 45.0, "spin_polarisation_of_current_percent": 19}, "ground_state": {"method": "r²SCAN", "program": "dft", "energy_above_hull_meV_per_atom": 93, "magnetic_order": "ferromagnetic"}, "notes_on_the_results": {"notes": ["The plasma frequency is 1.74 eV along a, 1.59 along c and 1.55 along b, with a root mean square of 1.63.", "The resistivity times λ is 33.1 × 10⁻¹⁶ Ω m² along a, 39.2 along c and 45.0 along b, with a harmonic mean of 38.5.", "The mean plasma frequency is 1.26 eV for the majority spin and 1.03 eV for the minority spin, which add in squares. In these sums the two spins have 0.35 and 0.18 states per eV and atom, with root-mean-square velocities of 1.87 and 2.14 × 10⁵ m/s. With one relaxation time, the current's spin polarisation is 19%, in favour of the majority spin.", "The remaining notes are on the crystal's structure and ground state.", "DFT often gives a metal weak moments that the real one lacks, so this one's may not be real."]}, "run_times": {"this_property": ["r²SCAN single point with band energies, 5 runs (14 atoms, 320 k-points, spin-polarised): from 20 s (bands at 62 k-points) to 2.1 min (bands at 320 k-points) on 16 vCPUs, summing to 5.9 min.", "BoltzTraP2, band interpolation and Boltzmann transport, 3 runs (14 atoms): from 3 s (14 bands, 62 irreducible k-points) to 4 s (15 bands, 360 irreducible k-points) on 4 vCPUs (AMD EPYC), summing to 10 s.", "Together these used 95 vCPU-minutes."]}}